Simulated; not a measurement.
{"formula": "K2BaGeO4", "space_group": "I-4", "property": "refractive index and optical absorption", "method": {"name": "r²SCAN by independent particles, moved to HSE06's gap, without excitons, local fields, phonons or spin–orbit coupling", "program": "dft", "known_error": "In our tests on 54 crystals with direct gaps over 1.2 eV, it missed the refractive index measured below the gap by 3% on average, while Abbe numbers were about a quarter too high, and absorption near the edge was often only half the measured."}, "notes": ["The remaining notes are on the crystal's structure and ground state.", "The gap in r²SCAN is typically 20 to 30% too narrow, by our tests."], "values": {"refractive_index_at_long_wavelengths": 1.66, "electronic_permittivity": 2.76, "refractive_index_at_589_nm": 1.69, "refractive_index_at_589_nm_by_polarisation": {"across c": 1.69, "along c": 1.68}, "birefringence_at_long_wavelengths": 0.016, "birefringence_at_589_nm": 0.015, "abbe_number": 40, "onset_of_direct_absorption_at_1_per_μm_eV": 5.2, "onset_above_band_gap_eV": 0.7, "onset_of_direct_absorption_at_10_per_μm_eV": 5.78, "direct_absorption_at_589_nm_per_μm": 0, "efficiency_of_an_ideal_solar_cell_0.5_μm_thick_by_direct_absorption_percent": 0.0}, "structure": {"cell": {"a": 6.068, "c": 8.627}, "sites": [["K", "2a", 0, 0, 0], ["K", "2c", 0, 0.5, 0.25], ["Ba", "2b", 0, 0, 0.5], ["Ge", "2d", 0, 0.5, 0.75], ["O", "8g", 0.1712, 0.3193, 0.6423]], "relaxed_in": "r²SCAN", "starting_structure": "a calculated one from the Alexandria database"}, "ground_state": {"method": "r²SCAN", "program": "dft", "energy_above_hull_meV_per_atom": 86, "magnetic_order": "none"}, "notes_on_the_results": {"notes": ["Every transition is moved up by 0.98 eV, which makes the least direct gap 4.58 eV, as in HSE06. The band gap in HSE06 is 4.50 eV, and without phonons nothing is absorbed between the two.", "The transition across r²SCAN's least direct gap, at Γ, is weak: its Kane energy 2|p|²/m is 0.16 eV, as a mean over polarisations (0.23 across c and 0.00 along c). That is summed over the 2 transitions within about 0.03 eV of the lowest. The first transition at that point whose mean Kane energy is 1 eV or more lies 0.63 eV higher.", "Direct absorption that is under 1 per μm, but can still matter in a thick piece, begins at the least direct gap of 4.58 eV.", "Some polarisation reaches 1 per μm at 5.18 eV, and at 5.35 eV all of them do, a spread of 0.18 eV. By axis, it is first reached at 5.35 eV across c and 5.18 eV along c.", "Up to 12 eV, the mean ε₂, smoothed by 0.1 eV, has peaks of 3.6 at 8.2 eV and 2.4 at 10.2 eV.", "The onsets share the error of HSE06's gap. In our tests on crystals other than halides to which it gave 4 to 6 eV, HSE06 missed 14 measured band gaps by 0.4 eV on average, nearly always too narrow, and 28 edges of absorption by as much, either way."]}, "run_times": {"this_property": ["HSE06 single point with band energies (8 atoms, 3×3×3 k-mesh, bands at 5 k-points): 11 s on 16 vCPUs (Intel Xeon).", "r²SCAN single point with independent-particle optics (8 atoms, 5×5×5 k-mesh, 70 bands, k·p interpolation between the k-points): 21 s on 4 vCPUs (Intel Xeon).", "r²SCAN single point with independent-particle optics (8 atoms, 5×5×5 k-mesh, 1 k-point for the optics, 22 empty bands): 10 s on 4 vCPUs (Intel Xeon).", "Together these used 5.0 vCPU-minutes."]}}